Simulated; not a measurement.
{"formula": "Nb2WCo9", "space_group": "P4/mmm", "property": "Bader charges", "method": {"name": "r²SCAN, with Bader's analysis of the density", "program": "our DFT code", "known_error": "In our tests on over 100 crystals, our DFT code's and VASP's mean charges of an element differed by 0.01 e in the median, and by about 0.3 e at most, in perchlorates, where our DFT code's match a calculation with all the electrons."}, "notes": ["Sites are numbered by element in the order of the structure's list, and are given only where an element's atoms differ by 0.05 e or more.", "A Bader charge is not an oxidation state: in a salt it's usually smaller, and in an alloy it also counts how the atoms share the space.", "Our own script averages the atoms' charges, and gives any maximum of the density on a bond between two like atoms of a non-metal or metalloid to those atoms.", "Electrons between the atoms, as in an electride, count as an atom's unless the density has a maximum there.", "The values leave out spin–orbit coupling.", "The remaining notes are on the crystal's structure and ground state.", "r²SCAN puts the magnetic metals Cr, Fe and Co too low in energy beside many of their compounds, so one that has been made can seem unstable, most of all where that element is among its competing phases.", "r²SCAN can give a metal moments that are too large, or that the real one lacks, and can choose the wrong order."], "structure": {"cell": {"a": 3.603, "c": 10.797}, "sites": [["Nb", "2g", 0, 0, 0.3323], ["W", "1a", 0, 0, 0], ["Co", "1c", 0.5, 0.5, 0], ["Co", "2e", 0, 0.5, 0.5], ["Co", "2h", 0.5, 0.5, 0.3306], ["Co", "4i", 0, 0.5, 0.1613]], "relaxed_in": "r²SCAN", "starting_structure": "a calculated one from the Alexandria database"}, "values": {"mean_charges_e": {"Nb": 1.21, "W": 0.74, "Co": -0.35}, "charges_of_unlike_sites_e": {"Co1": -0.23, "Co2": -0.4, "Co3": -0.41, "Co4": -0.33}, "mean_basin_volumes_Å3": {"Nb": 12.0, "W": 13.2, "Co": 11.4}}, "ground_state": {"method": "r²SCAN", "program": "our DFT code", "energy_above_hull_meV_per_atom": 82, "magnetic_order": "ferromagnetic"}, "run_times": {"this_property": ["Our DFT code, r²SCAN single point with Bader charges (12 atoms, 784 k-points, spin-polarised): 1.9 min on 16 vCPUs (Intel Xeon)."]}}